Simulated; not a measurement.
{"formula": "RbNaSnO3", "space_group": "C2/c", "property": "orbital make-up of the electronic states", "method": {"name": "r²SCAN, with Löwdin's projections of the states", "program": "our DFT code", "known_error": "In our tests on 61 crystals, our DFT code and VASP agreed within 0.05 eV on a centre and 1 point on a share nine times in ten, but another choice of orbitals often changes a share by 10 to 60% of itself, and typically moves a centre by 0.1 eV, or by 0.3 for an early metal's d and 0.7 for a metal's p."}, "notes": ["Our DFT code projects the states on free atoms' orbitals, made orthogonal by Löwdin's method, and our own script averages over energy, so counts and shares are approximate.", "A shell's centre is the mean energy of the middle 80% of its filled states, over all its element's atoms, and its marks are the means around their 10% and 90% points. Its count includes its share of the bonds, so a formally empty shell has one too.", "What a shell has below the lowest energy that is counted, as in the 2s bands of N, O and F, is left out, so its count can be short.", "Energies are from the valence-band top, and states are counted down to −12 eV, or −17 for Rb 4p and Sn 5s. A shell may have gaps between its marks, so its centre is a mean and needn't be a level. Weight in a distant band can pull a mark far out, and the centre too.", "The shares of the highest filled and the lowest empty state are means over any states that are degenerate with them. Those within 0.3 eV can differ, since a flatter band nearby can outweigh that state.", "These states are calculated without spin–orbit coupling, which would split Rb 4p and Sn 5p.", "The remaining notes are on the crystal's structure and ground state.", "The gap in r²SCAN is typically 20 to 30% too narrow, by our tests."], "caution": "Some of these results are doubtful; see the notes after them.", "structure": {"cell": {"a": 5.954, "b": 11.531, "c": 5.732, "beta": 97.31}, "sites": [["Rb", "4e", 0, 0.2361, 0.25], ["Na", "4e", 0, 0.9215, 0.25], ["Sn", "4e", 0, 0.5571, 0.25], ["O", "4e", 0, 0.7246, 0.25], ["O", "8f", 0.2204, 0.4751, 0.4971]], "relaxed_in": "r²SCAN", "starting_structure": "a calculated one, made by putting other elements into a structure from the Materials Project or the Crystallography Open Database and relaxing it with the learned potential PET-OMat"}, "values": {"filled_shells": {"Rb 4p": {"electrons_per_atom": 6.0, "centre_eV": -9.27, "lower_mark_eV": -9.5, "upper_mark_eV": -9.0}, "Sn 5s": {"electrons_per_atom": 0.7, "centre_eV": -5.68, "lower_mark_eV": -8.3, "upper_mark_eV": -4.8}, "Sn 5p": {"electrons_per_atom": 1.0, "centre_eV": -2.99, "lower_mark_eV": -4.4, "upper_mark_eV": -1.5}, "O 2p": {"electrons_per_atom": 5.1, "centre_eV": -1.54, "lower_mark_eV": -4.2, "upper_mark_eV": -0.2}}, "shares_within_0.3_eV_of_the_valence_band_top_percent": {"O 2p": 95, "Sn 5p": 1, "the rest": 4}, "shares_within_0.3_eV_of_the_conduction_band_bottom_percent": {"O 2p": 18, "Sn 5s": 16, "Sn 5p": 1, "the rest": 65}, "shares_of_the_highest_filled_state_percent": {"O 2p": 96, "Sn 5p": 1, "the rest": 3}, "shares_of_the_lowest_empty_state_percent": {"O 2p": 15, "Sn 5s": 15, "Sn 5p": 1, "the rest": 70}}, "ground_state": {"method": "r²SCAN", "program": "our DFT code", "energy_above_hull_meV_per_atom": 37, "magnetic_order": "none"}, "notes_on_the_results": {"notes": ["The highest energy at which Rb 4p holds most of the states is −8.92 eV, and the next band begins 2.50 eV above that.", "The rest of the states lies in shells that aren't named, such as most elements' outer s, or in no orbital, as between the atoms. At the conduction-band bottom it is so large that the named shells are a poor description. Most metals' empty p shells aren't projected on, so their neighbours' counts and shares take in part of that weight."]}, "run_times": {"this_property": ["Our DFT code, r²SCAN single point with density of states (12 atoms, 5×5×5 k-mesh, 1,210-point k-mesh for the density of states): 44 s on 16 vCPUs (Intel Xeon)."]}}